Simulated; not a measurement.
{"material": "amorphous Hf₇₄Ta₁₈Ge₈ oxide", "family": "optical oxide films and glasses", "design": {"base": "Hf", "second": "Ta", "second_percent": 18, "third": "Ge", "third_percent": 8, "fourth": null, "fourth_percent": 0}, "nominal_atomic_percent": {"Ge": 2.59, "Hf": 23.95, "O": 67.64, "Ta": 5.83}, "method": "One cell of this glass, which learned potentials quenched from the melt and DFT then relaxed. One cell's values scatter about the glass's. Springs kept the hot anions from pairing. So fast a quench leaves more disorder than a real glass has, and the composition may really crystallise or unmix. VASP then calculated the cells in r²SCAN+rVV10 at one k-point, without spin. A learned potential proposes how the ions follow a strain or a field, and directions in which it slides are pinned. That can leave one cell's modulus a fifth too high. The moduli are Voigt's averages, an upper bound. Neighbours are counted within 1.32 times the cation's usual distance to its three nearest anions, and their means are over the cations. The mean bond length averages each kind of bond's median. The formation energy is from the elements' crystals and molecules, with no correction. The electrons' responses are plain r²SCAN's. The spectrum is of independent electrons on a finer mesh, with the empty bands raised by HSE06's shift. Tauc's line is fitted where α is 30,000 to 200,000 per cm, and no gap is given where it ends well below the cells' lowest transitions. The index is at 633 nm, from ε∞ in a finite field, with that spectrum's dispersion.", "check_against_measurements": {"summary": "Against measurements on dense films and bulk glasses of oxides and oxynitrides, this method's mean error, and its root-mean-square error in a change, were: density 1% low and 5% (45 cases); Young's modulus 18% low and 21% (29 cases); index 1% high and 3% (34 cases); dielectric constant κ 3% low and 37% (76 cases); Tauc gap 13% low and 23% (31 cases, and 1 with no value). Over amorphous materials of all sorts, they were 1% high and 2% for 50 bond lengths, and 1% high and 13% for 53 coordination numbers. No formation energy or thermal conductivity was compared.", "properties": {"density": {"bar": "met", "least_change_taken_as_resolved": "12%"}, "Young's modulus": {"bar": "missed, with an error in a change of 21% (23% among films), against a bar of 11% and 64% for predicting no change", "least_change_taken_as_resolved": "26%"}, "refractive index": {"bar": "missed, with an error in a change of 4.1% among films, against a bar of 3.5% and 19% for predicting no change", "least_change_taken_as_resolved": "7%"}, "dielectric constant κ": {"bar": "missed, with an error in a change of 37% (45% among films), against a bar of 15% and 90% for predicting no change", "least_change_taken_as_resolved": "57%"}, "Tauc gap": {"bar": "missed, with an error in a change of 23%, against a bar of 9% and 39% for predicting no change", "least_change_taken_as_resolved": "26%"}, "mean bond length": {"bar": "missed, with an error in a change of 2.7% among films, against a bar of 2% and 22% for predicting no change", "least_change_taken_as_resolved": "4%"}, "mean coordination number": {"bar": "missed, with an error in a change of 13% (15% among films), against a bar of 10% and 69% for predicting no change", "least_change_taken_as_resolved": "17%"}}}, "atoms_in_the_cell": {"Ge": 2, "Hf": 24, "O": 67, "Ta": 6}, "density_g_per_cm3": 8.855, "youngs_modulus_gpa": 150.151, "mean_coordination": 6.312, "mean_bond_length_angstrom": 2.078, "formation_energy_ev_per_atom": -3.454, "static_dielectric_constant": 18.17, "refractive_index": 2.085, "tauc_gap_ev": 4.99, "bulk_modulus_gpa": 129.69, "shear_modulus_gpa": 57.439, "electronic_dielectric_constant": 4.211, "hse06_gap_between_levels_at_gamma_ev": 5.222, "failures": [], "structure_from_the_learned_potential": {"cubic_cell_side_angstrom": 10.76, "positions_angstrom": {"Ge": [[8.925, 5.306, 0.744], [7.382, 8.397, 4.485]], "Hf": [[1.719, 2.918, 2.479], [6.89, 3.695, 6.309], [3.258, 0.03, 2.859], [1.617, 6.002, 0.522], [6.19, 0.373, 6.055], [7.139, 7.851, 10.651], [5.91, 0.532, 0.785], [6.806, 5.58, 3.336], [4.533, 9.309, 8.575], [9.913, 1.945, 6.912], [8.653, 2.376, 1.357], [10.188, 7.513, 2.782], [9.915, 4.156, 4.004], [2.463, 6.985, 7.261], [3.207, 4.651, 4.891], [9.745, 4.913, 8.46], [4.463, 1.775, 8.73], [5.515, 2.494, 3.597], [1.606, 0.058, 8.606], [4.863, 5.687, 8.923], [6.82, 7.206, 7.044], [8.108, 0.256, 8.924], [2.033, 4.037, 8.53], [2.025, 8.19, 4.204]], "O": [[5.078, 8.158, 10.219], [8.158, 7.406, 3.259], [2.329, 2.027, 8.703], [7.54, 6.295, 1.1], [6.748, 9.969, 4.432], [3.246, 7.058, 0.965], [4.149, 0.332, 7.011], [5.41, 4.354, 4.678], [1.458, 9.655, 2.581], [3.797, 8.78, 3.186], [8.362, 9.198, 9.751], [8.534, 3.446, 7.517], [1.065, 7.506, 10.157], [1.224, 8.029, 6.104], [10.502, 3.072, 2.253], [8.098, 0.652, 6.942], [10.029, 8.709, 1.149], [5.924, 2.15, 7.369], [0.609, 4.77, 9.829], [3.432, 0.054, 9.493], [1.708, 1.115, 1.333], [6.197, 9.274, 7.252], [2.527, 9.014, 8.084], [2.535, 4.039, 0.794], [4.13, 3.792, 8.726], [10.436, 5.814, 1.479], [6.719, 6.76, 9.033], [9.874, 2.521, 5.027], [2.609, 10.033, 4.883], [4.593, 0.809, 4.448], [6.983, 1.646, 2.246], [7.993, 4.629, 4.818], [9.675, 0.681, 1.767], [10.548, 8.585, 4.362], [2.595, 4.969, 6.826], [3.105, 6.694, 5.119], [10.032, 0.871, 8.684], [1.326, 4.22, 4.046], [8.702, 6.264, 7.213], [4.435, 1.65, 2.006], [2.085, 1.494, 3.858], [4.186, 10.138, 1.155], [7.826, 1.286, 10.613], [0.371, 6.223, 7.537], [1.378, 6.977, 2.68], [8.395, 8.335, 5.967], [6.348, 7.032, 5.025], [10.193, 6.108, 4.726], [8.456, 4.374, 2.387], [9.237, 6.604, 9.957], [5.535, 6.901, 2.464], [5.97, 4.031, 2.178], [6.524, 9.286, 1.208], [4.505, 7.34, 7.628], [10.267, 8.687, 7.946], [5.933, 0.107, 9.389], [5.06, 5.185, 0.093], [5.177, 2.351, 10.589], [3.63, 3.74, 2.996], [0.256, 3.51, 7.596], [3.328, 2.798, 5.798], [1.127, 0.827, 6.687], [6.841, 2.051, 5.012], [6.006, 5.228, 7.224], [8.838, 3.89, 10.499], [2.827, 5.961, 9.185], [0.558, 10.052, 10.186]], "Ta": [[10.236, 8.292, 9.734], [10.146, 7.374, 6.183], [0.395, 10.488, 1.294], [4.489, 3.719, 1.023], [2.773, 1.007, 5.674], [4.571, 8.186, 1.532]]}}, "structure_relaxed_by_dft": {"cubic_cell_side_angstrom": 10.729, "positions_angstrom": {"Ge": [[8.905, 5.28, 0.733], [7.349, 8.372, 4.453]], "Hf": [[1.716, 2.914, 2.444], [6.873, 3.689, 6.287], [3.23, 0.034, 2.848], [1.611, 5.983, 0.534], [6.172, 0.375, 6.022], [7.133, 7.817, 10.632], [5.899, 0.527, 0.792], [6.794, 5.554, 3.32], [4.52, 9.288, 8.558], [9.893, 1.918, 6.886], [8.609, 2.364, 1.357], [10.163, 7.473, 2.782], [9.898, 4.14, 3.987], [2.45, 6.968, 7.25], [3.199, 4.656, 4.876], [9.716, 4.885, 8.435], [4.454, 1.77, 8.712], [5.472, 2.492, 3.592], [1.591, 0.054, 8.581], [4.852, 5.682, 8.905], [6.795, 7.19, 7.025], [8.056, 0.249, 8.88], [2.025, 4.025, 8.523], [2.024, 8.174, 4.199]], "O": [[5.069, 8.134, 10.192], [8.14, 7.369, 3.247], [2.327, 2.01, 8.642], [7.51, 6.255, 1.112], [6.723, 9.949, 4.4], [3.238, 7.039, 0.96], [4.14, 0.323, 6.992], [5.395, 4.352, 4.664], [1.437, 9.617, 2.585], [3.779, 8.756, 3.181], [8.334, 9.176, 9.724], [8.514, 3.43, 7.493], [1.062, 7.474, 10.122], [1.225, 8.024, 6.093], [10.474, 3.051, 2.234], [8.085, 0.662, 6.897], [9.995, 8.675, 1.141], [5.917, 2.132, 7.355], [0.591, 4.761, 9.809], [3.414, 0.054, 9.482], [1.699, 1.108, 1.326], [6.204, 9.273, 7.253], [2.51, 8.987, 8.068], [2.525, 4.024, 0.757], [4.117, 3.778, 8.745], [10.413, 5.774, 1.494], [6.705, 6.744, 9.008], [9.845, 2.501, 5.003], [2.583, 10.019, 4.863], [4.575, 0.792, 4.433], [6.944, 1.633, 2.252], [7.981, 4.623, 4.81], [9.62, 0.671, 1.786], [10.507, 8.561, 4.357], [2.613, 4.946, 6.816], [3.1, 6.682, 5.118], [9.993, 0.859, 8.671], [1.327, 4.204, 4.028], [8.68, 6.252, 7.198], [4.395, 1.665, 1.993], [2.089, 1.511, 3.845], [4.181, 10.115, 1.158], [7.8, 1.271, 10.585], [0.381, 6.199, 7.508], [1.388, 6.952, 2.672], [8.366, 8.32, 5.935], [6.317, 7.008, 5.013], [10.171, 6.092, 4.702], [8.434, 4.342, 2.384], [9.201, 6.59, 9.946], [5.529, 6.888, 2.463], [5.97, 4.005, 2.167], [6.516, 9.254, 1.208], [4.502, 7.332, 7.605], [10.226, 8.675, 7.909], [5.904, 0.105, 9.372], [5.074, 5.195, 0.101], [5.189, 2.333, 10.561], [3.622, 3.77, 2.959], [0.265, 3.498, 7.572], [3.366, 2.796, 5.759], [1.109, 0.819, 6.66], [6.811, 2.052, 4.99], [5.982, 5.213, 7.211], [8.803, 3.865, 10.447], [2.818, 5.95, 9.163], [0.559, 10.018, 10.161]], "Ta": [[10.208, 8.277, 9.709], [10.115, 7.371, 6.166], [0.371, 10.453, 1.301], [4.485, 3.712, 1.005], [2.771, 1.014, 5.663], [4.563, 8.167, 1.526]]}}, "run_times": ["melt and quench on the learned potential PET-MAD-S 1.6 (with VASP's single points, to correct its pressure), 6 runs (99 to 102 atoms): 7,184 to 9,713 s each on 4 vCPUs (AMD EPYC).", "r²SCAN+rVV10 relaxation in VASP, 6 runs (99 to 102 atoms): 444 to 2,945 s each on 16 vCPUs (AMD EPYC, Intel Xeon).", "r²SCAN response to a field in VASP, 4 runs (99 to 102 atoms): 1,216 to 2,168 s each on 16 vCPUs (AMD EPYC).", "r²SCAN+rVV10 force constants in VASP, 4 runs (99 to 102 atoms): 700 to 3,283 s each on 16 vCPUs (AMD EPYC).", "r²SCAN+rVV10 elastic constants in VASP, 6 runs (99 to 102 atoms): 1,447 to 2,281 s each on 16 vCPUs (AMD EPYC).", "HSE06 levels in VASP, 4 runs (99 to 102 atoms): 168 to 355 s each on 16 vCPUs (AMD EPYC, Intel Xeon).", "r²SCAN optical spectrum in VASP, 4 runs (99 to 102 atoms): 541 to 974 s each on 16 vCPUs (AMD EPYC)."]}